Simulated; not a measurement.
{"step": "Ta(CH3CH(CH2)CH3)F4* → Ta(CH3C(CH2)CH3)F4* + H*", "abbreviations": {"CH3CH(CH2)CH3": "isobutyl, C4H9"}, "face": "Al₃Ta(110)", "about": "Part of a network of reactions for the thermal atomic layer deposition of Al3Ta on itself. The slab was cut from the crystal at rev-vdW-DF2's lattice (a = 3.846, c = 8.550 Å), and is 8.1 Å thick, with its lowest 57% of atoms held and Al outermost. In rev-vdW-DF2 it had the lowest surface energy of 23 endings of 9 low-index faces that aren't polar, each in its smallest cell, at chemical potentials midway between those of the film's equilibria with its two neighbouring solids. In rev-vdW-DF2's tests of this slab with Cl, CO and an adatom, a finer k-mesh than the energies' moved an energy of adsorption by up to 0.01 eV (0.7%), a wider cell (where the site was the same) by 0.01 eV (0.6%), and more held layers by 0.04 eV (2.3%), where the percentages are of those energies' mean size.", "method": "Plane-wave PAW DFT in our DFT code. rev-vdW-DF2 made the structures and vibrations, from starts that learned potentials proposed, and r²SCAN+rVV10, optB88-vdW and RPBE are single points on those structures. optB88-vdW is close kin to rev-vdW-DF2, so their agreement shows little, and RPBE has no dispersion, so it binds large fragments too weakly. A star marks what is adsorbed. Each fragment is alone in its cell on a clean face, where a film that grows is crowded and rough. Energies are electronic, with no zero-point energy unless they say so. The slab is Al66Ta18, with its lowest 48 atoms held, in a cell of 1.40 nm² by 27.5 Å, with a dipole correction. Its k-mesh is 2×2 shifted for structures and 3×3 for energies, which are extrapolated from a Gaussian smearing of 0.2 eV. Each energy had a search for lower electronic states. rev-vdW-DF2's also tested for a magnet, and the other methods have spin only where it found one. Wavenumbers are with the slab held still, so by the reduced mass the stretch of a bond to one of its atoms is too low, by up to about half where that atom is much the lighter. Reactants and products are each at their lowest found, and apart, from runs that aren't among those timed here. Atoms count as bonded within 1.22 times the sum of their covalent radii plus 0.1 Å, and hollows of different stacking aren't told apart.", "search": "The learned potential PET-MAD began 18 scans and 40 guesses with the bonds half made, and refined the lowest, which it also tried at 24 other places. Another learned potential climbed from 32 copies of the lowest tops. DFT tried 3 of the lowest paths, and a lower one may exist. Moves between sites and conformers are taken to be faster than the step. One calculator jumped between all these structures, which is the likely cause of any warning on its trajectory's energy.", "known_errors": ["Against 15 barriers of small molecules on Ru, Rh, Ir and NiAl, derived from measurements (three are those of functionals that match molecular beams, one of them RPBE), the mean absolute error was 0.41 eV (46% of the mean size) in rev-vdW-DF2, 0.50 (55%) in r²SCAN+rVV10, 0.35 (39%) in optB88-vdW and 0.16 (18%) in RPBE. On average rev-vdW-DF2 put the 7 from the gas 0.56 eV (77%) too low, the 5 splittings on the surface 0.29 eV (31%) too low and the 3 recombinations 0.28 eV (22%) too high. In rev-vdW-DF2, 29 differences between them of over 0.2 eV (0.87 on average) were 58% off, and 86% had the right sign. So rev-vdW-DF2 missed our pass mark (0.2 eV and 25%, with differences under 50% off and 85% right in sign). RPBE met it. Trends between faces are barely tested. No measured case had a halogen, a precursor or a large ligand, or was on Mo or a silicide.", "In all 26 whole reactions that were checked against tabulated enthalpies (of metal halides, carbonyls and RuO₄), all four methods put the way from the gaseous precursor to the film too far uphill, by a mean 1.6 to 1.9 eV a molecule (47% to 57% of the mean size). Their spread doesn't show this error, and how it's shared among the steps is unknown.", "A random 162 steps were searched again on PET-MAD alone, about three times as hard and from another seed. In rev-vdW-DF2 its top was over 0.1 eV lower (about 14% of a typical barrier) in 24, and that much higher in 11. Only 10 of the lower ones were converged saddles that lead to the products, and those were at most 0.5 eV lower.", "As a test of the program alone, VASP made r²SCAN+rVV10 single points on the same structures for 1099 steps of smaller fragments without spin. Its barriers differed from our DFT code's by a mean 0.004 eV (0.6% of their mean size), and by at most 0.03."], "outcome": "The top is a saddle that was converged on DFT's forces, with a negative curvature along its mode. DFT relaxations from its two sides gave the structures before and after it. Those could stop at 0.05 eV/Å, so either may be a shelf and no true minimum.", "top_above_the_reactants_eV": {"rev-vdW-DF2": 0.51, "r²SCAN+rVV10": 0.55, "optB88-vdW": 0.53, "RPBE": 0.62, "range": "0.11 eV, 20% of their mean size (0.04 eV without RPBE)"}, "reaction_energy_eV": {"rev-vdW-DF2": 0.48, "r²SCAN+rVV10": 0.54, "optB88-vdW": 0.5, "RPBE": 0.5, "range": "0.06 eV, 12% of their mean size (0.06 eV without RPBE)", "signs": "agree"}, "rates": {"about": "By transition-state theory, at kT/h over the highest in free energy of the top and the two sides, with no tunnelling, diffusion or count of equivalent paths. Where two fragments meet, a constant is per site, and is to be multiplied by both coverages. The adsorbate's atoms vibrate harmonically on a rigid slab, with imaginary modes and those under 50 cm⁻¹ raised to that, which understates the entropy of what is loosely bound.", "°C": [200, 300, 400], "forward": {"rev-vdW-DF2_zero_point_change_to_the_top_eV": -0.13, "rev-vdW-DF2_prefactor_over_the_top_at_300_°C_per_s": "4.0e+12", "log10_rate_constant_per_s": {"rev-vdW-DF2": [8.5, 9.3, 9.8], "r²SCAN+rVV10": [8.1, 9.0, 9.6], "optB88-vdW": [8.3, 9.1, 9.7], "RPBE": [7.4, 8.4, 9.1], "range": [1.1, 0.9, 0.7], "range_without_RPBE": [0.4, 0.3, 0.2]}}, "backward": {"rev-vdW-DF2_zero_point_change_to_the_top_eV": 0.05, "rev-vdW-DF2_prefactor_over_the_top_at_300_°C_per_s": "9.6e+12", "log10_rate_constant_per_s": {"rev-vdW-DF2": [12.2, 12.3, 12.4], "r²SCAN+rVV10": [12.3, 12.4, 12.5], "optB88-vdW": [12.0, 12.2, 12.3], "RPBE": [11.2, 11.5, 11.7], "range": [1.1, 0.9, 0.8], "range_without_RPBE": [0.3, 0.2, 0.2]}}}, "in_rev-vdW-DF2": {"apart": {"Ta(CH3CH(CH2)CH3)F4*": "Ta to 4 Al and 1 Ta; F to 1 Al (×4)", "Ta(CH3C(CH2)CH3)F4*": "Ta to 4 Al and 1 Ta; C to 1 Al; F to 1 Al (×3)", "H*": "H to 2 Al"}, "along_the_path": {"before": {"eV_against_the_top_on_the_structures_mesh": -0.39, "parting_C5–H6_Å": 1.11, "bonded": "Ta to 4 Al and 1 Ta; F to 1 Al (×3)"}, "top": {"eV_against_the_top_on_the_structures_mesh": 0.0, "parting_C5–H6_Å": 1.53, "bonded": "Ta to 4 Al and 1 Ta; F to 1 Al (×3)"}, "after": {"eV_against_the_top_on_the_structures_mesh": -0.24, "parting_C5–H6_Å": 2.41, "bonded": "Ta to 4 Al and 1 Ta; H to 1 Al; F to 1 Al (×3)"}}, "at_the_top": {"bonds_to_the_slab_Å": {"Ta1–Ta(s)": [2.88], "Ta1–Al(s)": [2.94, 2.97, 3.17, 3.17], "F15–Al(s)": [1.84], "F16–Al(s)": [1.83], "F17–Al(s)": [1.83]}, "own_bonds_Å": {"Ta1–C2": 2.28, "Ta1–C5": 2.63, "C2–C5": 1.43, "Ta1–H6": 1.94, "C5–C7": 1.51, "C5–C11": 1.52, "Ta1–F15": 2.17, "Ta1–F16": 2.18, "Ta1–F17": 2.17, "Ta1–F18": 1.92}, "bader_charge_e": -1.85, "bader_charges_e": {"Ta1": 1.83, "C2": -0.27, "C5": -0.03, "C7": 0.03, "C11": 0.03, "F15": -0.86, "F16": -0.85, "F17": -0.86, "F18": -0.68}, "work_function_eV": {"clean": 4.01, "with_it": 3.77}, "d_band_centre_of_the_bonded_atoms_when_clean_eV": 0.47, "largest_move_of_a_slab_atom_Å": 0.16, "wavenumbers_cm-1": "520i 53 68 74 90 98 109 129 172 190 201 213 240 255 276 282 303 352 371 380 391 401 408 425 432 554 563 708 823 881 899 950 974 1015 1052 1085 1246 1307 1351 1365 1417 1421 1427 1436 1450 1489 2925 2933 2979 2987 3012 3054 3061 3099", "structure_Å": "Ta1 0.00 0.00 1.65; C2 0.67 -0.12 3.83; H3 0.94 0.90 4.13; H4 -0.20 -0.54 4.35; C5 1.70 -1.01 3.40; H6 1.56 -1.14 1.88; C7 3.13 -0.53 3.40; H8 3.23 0.52 3.14; H9 3.53 -0.67 4.42; H10 3.76 -1.13 2.72; C11 1.56 -2.49 3.72; H12 2.13 -3.11 3.01; H13 0.51 -2.82 3.72; H14 1.97 -2.65 4.72; F15 1.66 1.39 1.77; F16 -0.69 2.05 1.87; F17 -0.58 -2.08 1.82; F18 -1.85 -0.08 2.15; Ta(s) 0.33 0.00 -1.20; Al(s) 1.76 -2.06 0.00; Al(s) -1.08 2.25 0.09; Al(s) -1.08 -2.26 0.07; Al(s) 1.78 2.09 0.07"}}, "run_times": ["a search for a fragment's poses with the learned potential PET-MAD (102 atoms): 1,786 s on 16 vCPUs (Intel Xeon).", "a search for a step's saddles with the learned potential PET-MAD (102 atoms): 1,093 s on 16 vCPUs (AMD EPYC).", "rev-vdW-DF2 search for a saddle and its ends in our DFT code, with the learned potential PET-MAD choosing the steps (102 atoms): 1,439 s on 16 vCPUs (AMD EPYC).", "rev-vdW-DF2 relaxation of a slab in our DFT code (84 atoms): 35 s on 16 vCPUs (AMD EPYC).", "rev-vdW-DF2 single point on a slab in our DFT code, with a search for lower electronic states, 3 runs (84 to 102 atoms): 17 to 255 s each on 16 vCPUs (AMD EPYC).", "r²SCAN+rVV10 single point on a slab in our DFT code, with a search for lower electronic states, 2 runs (84 to 102 atoms): 101 to 167 s each on 16 vCPUs (AMD EPYC).", "optB88-vdW single point on a slab in our DFT code, with a search for lower electronic states, 2 runs (84 to 102 atoms): 38 to 78 s each on 16 vCPUs (AMD EPYC, Intel Xeon).", "RPBE single point on a slab in our DFT code, with a search for lower electronic states, 2 runs (84 to 102 atoms): 43 to 101 s each on 16 vCPUs (AMD EPYC, Intel Xeon).", "searches for saddles and their ends with a learned potential, and not DFT (102 atoms): 38 s on one shared H100.", "rev-vdW-DF2 force constants of an adsorbate by finite differences in our DFT code, 3 runs (102 atoms): 624 to 2,130 s each on 16 vCPUs (AMD EPYC, Intel Xeon)."]}